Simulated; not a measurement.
{"formula": "FeNi3", "space_group": "Pnma", "property": "Bader charges", "method": {"name": "r²SCAN, with Bader's analysis of the density", "program": "our DFT code", "known_error": "In our tests on over 100 crystals, our DFT code's and VASP's mean charges of an element differed by 0.01 e in the median, and by about 0.3 e at most, in perchlorates, where our DFT code's match a calculation with all the electrons."}, "notes": ["Sites are numbered by element in the order of the structure's list, and are given only where an element's atoms differ by 0.05 e or more.", "A Bader charge is not an oxidation state: in a salt it's usually smaller, and in an alloy it also counts how the atoms share the space.", "Our own script averages the atoms' charges, and gives any maximum of the density on a bond between two like atoms of a non-metal or metalloid to those atoms.", "Electrons between the atoms, as in an electride, count as an atom's unless the density has a maximum there.", "The remaining notes are on the crystal's structure and ground state.", "r²SCAN puts the magnetic metals Cr, Fe and Co too low in energy beside many of their compounds, so one that has been made can seem unstable, most of all where that element is among its competing phases.", "r²SCAN can give a metal moments that are too large, or that the real one lacks, and can choose the wrong order."], "structure": {"cell": {"a": 4.303, "b": 8.119, "c": 4.974}, "sites": [["Fe", "4c", 0.0814, 0.25, 0.1105], ["Ni", "4c", 0.0858, 0.25, 0.6177], ["Ni", "8d", 0.247, 0.0014, 0.3691]], "relaxed_in": "r²SCAN", "starting_structure": "a calculated one from the Alexandria database"}, "values": {"mean_charges_e": {"Fe": 0.42, "Ni": -0.14}, "charges_of_unlike_sites_e": {"Ni1": -0.19, "Ni2": -0.11}, "mean_basin_volumes_Å3": {"Fe": 10.3, "Ni": 11.0}}, "ground_state": {"method": "r²SCAN", "program": "our DFT code", "energy_above_hull_meV_per_atom": 87, "magnetic_order": "ferromagnetic"}, "notes_on_the_results": {"notes": ["The remaining notes are on the crystal's structure and ground state.", "The crystal lies 87 meV per atom above another structure of this formula, a measured one (COD 9013941) in space group Pm-3m."]}, "run_times": {"this_property": ["Our DFT code, r²SCAN single point with Bader charges (16 atoms, 480 k-points, spin-polarised): 73 s on 16 vCPUs (AMD EPYC)."]}}